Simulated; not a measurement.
{"formula": "Sc2Rh5B2Sb", "space_group": "P4/mbm", "property": "relaxed structure and formation energy", "method": {"name": "r²SCAN", "program": "dft", "known_error": "On alloys and other crystals with few anions or none in our tests, it missed measured formation enthalpies by 0.05 eV per atom and volumes by 1.5% on average. Its competing phases and elements may have used any of our builds. Put on one zero, their energies agreed within 0.13 meV per atom in nine of ten, but about one magnetic run in fifty ended in another state."}, "notes": ["A learned potential took the relaxation's first steps, and DFT finished it. No distortion of lower symmetry was looked for, except any that an order of spins or orbitals brings, so the crystal may be unstable against one.", "The values with spin–orbit coupling rest on a further run, with no atom moved. All the others leave it out.", "The hull is built from a list of measured and predicted phases of these elements, in the same method. Most of those were relaxed by a learned potential and then loosely by DFT, which in a few left the potential's cell as it was.", "In our tests the cohesive energies of 22 transition metals missed by 0.4 eV per atom on average, and a compound carries its elements' errors in proportion.", "The states at the Fermi level are averaged over about 0.1 eV.", "A label such as Rh1 counts that element's sites, in the structure's order.", "Our list of phases has no other structure of this formula, so none was compared."], "structure": {"cell": {"a": 9.246, "c": 3.243}, "sites": [["Sc", "4g", 0.1738, 0.6738, 0], ["Rh", "2c", 0, 0.5, 0.5], ["Rh", "8j", 0.0724, 0.2217, 0.5], ["B", "4g", 0.3784, 0.8784, 0], ["Sb", "2a", 0, 0, 0]], "relaxed_in": "r²SCAN", "before_relaxation": {"source": "a calculated one from the Alexandria database", "space_group": "P4/mbm", "cell": {"a": 9.342, "c": 3.247}, "sites": [["Sc", "4g", 0.1735, 0.6735, 0], ["Rh", "2c", 0, 0.5, 0.5], ["Rh", "8j", 0.0726, 0.2215, 0.5], ["B", "4g", 0.379, 0.879, 0], ["Sb", "2a", 0, 0, 0]]}}, "values": {"formation_energy_eV_per_atom": -0.868, "energy_above_hull_meV_per_atom": 0, "cohesive_energy_eV_per_atom": 5.89, "band_gap_eV": 0.0, "states_at_fermi_level_per_eV_per_atom": 0.27, "unenhanced_sommerfeld_coefficient_mJ_per_K2_per_mol_of_atoms": 0.65, "density_g_per_cm3": 8.96, "volume_Å3_per_atom": 13.86, "magnetic_order": "none", "formation_energy_with_spin_orbit_eV_per_atom": -0.863, "band_gap_with_spin_orbit_eV": 0.0, "states_at_fermi_level_with_spin_orbit_per_eV_per_atom": 0.28, "dimensions_of_bonding": 3, "is_polar": false, "nearest_neighbours_Å": {"Rh–B": 2.22, "Sc–B": 2.68, "Rh–Sb": 2.7}, "neighbours": {"Sc": "3 B (1 at 2.68 and 2 at 2.77 Å), 10 Rh (2 at 2.79, 4 at 2.89 and 4 at 2.96 Å) and 2 Sc at 3.24 Å", "Rh1": "4 B at 2.27 Å, 4 Rh at 2.66 Å and 4 Sc at 2.79 Å", "Rh2": "2 B at 2.22 Å (94° apart), 4 Rh (1 at 2.66, 1 at 2.69 and 2 at 3.05 Å), 2 Sb at 2.70 Å and 4 Sc (2 at 2.89 and 2 at 2.96 Å)", "B": "6 Rh (4 at 2.22 and 2 at 2.27 Å) and 3 Sc (1 at 2.68 and 2 at 2.77 Å)", "Sb": "8 Rh at 2.70 Å [cube]"}, "shortest_distances_of_other_pairs_Å": {"Sb–Sb": 3.24, "Sc–Sb": 3.42}, "lowest_mixture_of_other_formulas": [{"formula": "ScRh3B", "space_group": "Pm-3m", "share_of_atoms": 0.647, "formation_energy_eV_per_atom": -0.801, "structure_is_from": "the Materials Project"}, {"formula": "ScRhSb", "space_group": "F-43m", "share_of_atoms": 0.141, "formation_energy_eV_per_atom": -1.05, "structure_is_from": "OQMD"}, {"formula": "RhSb", "space_group": "Pnma", "share_of_atoms": 0.106, "formation_energy_eV_per_atom": -0.524, "structure_is_from": "the Materials Project"}, {"formula": "Sc2RhB6", "space_group": "Pbam", "share_of_atoms": 0.106, "formation_energy_eV_per_atom": -0.787, "structure_is_from": "the Materials Project"}], "energy_above_that_mixture_meV_per_atom": -62}, "notes_on_the_results": {"notes": ["The formation energy is relative to hcp Sc (ferromagnetic in r²SCAN, unlike the real metal; the moments lower that metal by about 40 meV per Sc atom), fcc Rh, α-rhombohedral B and rhombohedral Sb.", "The relaxed crystal is itself among the listed phases, one from Alexandria.", "No lower state came from starting with parallel spins.", "Its electrons could fill whole bands, but these overlap the next by at least 1.58 eV."]}, "run_times": {"relaxation_and_ground_state": ["The learned potential PET-MAD, first guess at the structure, which DFT may not use (20 atoms): 17 s on 4 vCPUs (AMD EPYC).", "r²SCAN single point, 4 runs (20 atoms): from 23 s (112 k-points, light settings) to 45 s (112 k-points, spin-polarised, light settings) on 4 vCPUs (Intel Xeon), summing to 2.2 min.", "r²SCAN single point (20 atoms, 324 k-points): 7 s on 16 vCPUs (AMD EPYC).", "r²SCAN relaxation (20 atoms, 144 k-points, 5 steps): 15 s on 16 vCPUs (AMD EPYC).", "r²SCAN single point with band energies (20 atoms, 162 k-points, bands at 108 k-points): 18 s on 16 vCPUs (Intel Xeon).", "r²SCAN single point with density of states (20 atoms, 108 k-points, 864-point k-mesh for the density of states): 23 s on 16 vCPUs (Intel Xeon).", "r²SCAN+SOC single point with density of states (20 atoms, 108 k-points, 864-point k-mesh for the density of states): 83 s on 16 vCPUs (Intel Xeon).", "Together these used 49 vCPU-minutes."]}}